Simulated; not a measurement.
{"formula": "NaTl2PS4", "space_group": "I-42m", "property": "spin–orbit splittings at the band edges", "method": {"name": "r²SCAN with spin–orbit coupling", "program": "dft", "known_error": "In our tests on 11 semiconductors with no atom heavier than tellurium, r²SCAN's split-off energies were typically 5% under the measured ones (in Carrier and Wei, arXiv:cond-mat/0403409), while its gaps are usually too narrow, and its spin splittings have had only one test against measurement (Sakano et al., arXiv:1205.3005)."}, "notes": ["The bands, and so the gap, were made self-consistent with spin–orbit coupling, with no atom moved.", "Coordinates of k are in the reciprocal axes of the conventional cell.", "The remaining notes are on the crystal's structure and ground state.", "The gap in r²SCAN+rVV10 is typically 20 to 30% too narrow, by our tests.", "With spin–orbit coupling a gap in r²SCAN+rVV10 is usually too narrow, so it needn't be nearer the real one than the gap without."], "values": {"r²SCAN_gap_without_the_coupling_eV": 1.68, "r²SCAN_gap_with_the_coupling_eV": 1.43, "valence_top_at": "near k = (0, 0, 0.72)", "conduction_bottom_at": "near k = (0.93, 0.03, 0)", "valence_spin_splitting_meV": 0, "conduction_spin_splitting_meV": 47, "conduction_spin_splitting_coefficient_α_eV_Å": 0.4}, "structure": {"cell": {"a": 7.629, "c": 6.797}, "sites": [["Na", "2a", 0, 0, 0], ["Tl", "4c", 0, 0.5, 0], ["P", "2b", 0, 0, 0.5], ["S", "8i", 0.1547, 0.1547, 0.3223]], "relaxed_in": "r²SCAN+rVV10", "starting_structure": "a calculated one, made by putting other elements into a structure from the Materials Project or the Crystallography Open Database and relaxing it with the learned potential PET-OMat"}, "ground_state": {"method": "r²SCAN+rVV10", "program": "dft", "energy_above_hull_meV_per_atom": 30, "magnetic_order": "none"}, "notes_on_the_results": {"notes": ["Without the coupling, neither edge is a threefold level that lies clear of the other bands, so no split-off energy is given.", "Spins at the valence edge: the band's two branches lie within 1 meV of each other. The edge is a valley away from the k-points at which time reversal makes them meet, so it has no linear coefficient. Of such points the band comes nearest to the edge at the zone-boundary point k = (1, 0, 0), 45 meV lower, near which its branches part by 2αk, with α of 0.08 eV Å across [0 0 1] and next to nothing along it.", "Spins at the conduction edge: the band's two branches lie 47 meV apart. The edge lies 0.062 Å⁻¹ from the zone-boundary point k = (1, 0, 0), where time reversal makes them meet, and 12 meV lower than the band there. Near that point they part by 2αk, with a linear coefficient α of 0.40 eV Å across [0 0 1] and next to nothing along it. The spins turn the opposite way to k as k goes round the point, in Dresselhaus's pattern. Their component along any one axis makes up at most 50% of their squared length, with each direction of k weighted by its splitting squared. Rashba's pattern makes up 0% of the spins' squared length, with the same weights.", "The remaining notes are on the crystal's structure and ground state.", "The crystal's relaxation began in space group P-42_1c with 16 atoms in the primitive cell, and ended within 0.03 Å of the higher symmetry of space group I-42m."]}, "run_times": {"this_property": ["r²SCAN single point, 2 runs (8 atoms): 8 s (45 k-points) and 11 s (192 k-points) on 4 vCPUs (Intel Xeon).", "r²SCAN single point with band energies, 2 runs (8 atoms, 45 k-points): 10 s (bands at 16 k-points) and 13 s (bands at 37 k-points) on 4 vCPUs (Intel Xeon).", "r²SCAN+SOC single point with band energies (8 atoms, 45 k-points, with a search for the band edges over many further k-points): 23 s on 16 vCPUs (Intel Xeon).", "Together these used 8.9 vCPU-minutes."]}}